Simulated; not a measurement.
{"reaction": "[Zr(HPO₄)(H₂PO₄)(OH)(H₂O)₅] ⇌ [Zr(HPO₄)₂(OH)(H₂O)₂]⁻ + 3 H₂O + H⁺", "what": "Loss of a proton from Zr(IV) with 2 × phosphate, at a net charge of 0", "ligand": {"name": "phosphate", "as_a_neutral_molecule": "H₃PO₄", "SMILES_without_its_movable_protons,_and_with_its_donors_numbered": "[O-:1]P([O-:2])([O-:3])=[O:4]"}, "about": "An equilibrium in water at 25 °C and infinite dilution, of the sort that decides what wet etches, cleans and polishes dissolve and keep in solution. A complex here has one central atom, and is given in its lowest form found, with whatever number of bound waters that has. Ions and ligands are crossed to fill series, so many of these species would really precipitate, polymerise or react further, or form too slowly to be seen, and none of that is considered.", "series": ["Loss of a proton from M(IV) with 2 × phosphate, at a net charge of 0", "Loss of a proton from Zr(IV) with 2 × L, at a net charge of 0", "Loss of a proton from Zr(IV) with n × phosphate, at a net charge of 0", "Loss of a proton from Zr(IV) with 2 × phosphate, at a net charge of q"], "method": {"solvent": "There are two models of the water, both inside a continuum. The fuller one gives each solute 12 explicit outer waters, beyond any that are bound to its centre. The other has no outer waters. The continuum has no hydrogen bonds, and hydrates small or highly charged ions too weakly, so without outer waters a reaction that neutralises charge is often too favourable by many powers of ten.", "structures": "The learned potential OrbMol-v2, with a cheap continuum and corrections from DFT, searched the number of bound waters, the donors, the protons' places, the shape and the conformation. The lowest forms were then relaxed in B3LYP-D4 by PySCF, in C-PCM water with SMD's radii, with def2-SVP on H to F, def2-TZVP on heavier atoms (less the main groups' f functions), and diffuse functions on N, chalcogens and halogens. They were ranked by their free energy in ωB97M-V, the main method, less 8 kJ/mol for each bound water, which is our estimate of its gain from outer waters. The lowest was given outer waters, as were any close second and any likely form with one or two more bound waters, which may last only among outer ones. The lowest of those was then taken, by that method and the potential's vibrations, or by DFT's own where those were in doubt. It's used in every method. The model with no outer waters uses the form from which that cluster was begun, which needn't be its own lowest. Except under its clusters, a species is described below as it is with no outer waters.", "outer_waters": "The learned potential searched about 250 arrangements of the outer waters on that form, and B3LYP-D4 relaxed the whole of the likeliest cluster in which the solute keeps its protons and ligands. Its vibrations are from one-sided differences of DFT's forces, less the potential's estimate of their anharmonic error. A solute X has the chemical potential of X(H₂O)₁₂, less that of (H₂O)₁₂ at a twelfth of the liquid's concentration. One minimum so stands for the liquid's many arrangements. Bound waters may come off as it relaxes, which leaves more than 12 outer ones, and those further ones are subtracted at water's own chemical potential. The solute's conformation isn't searched again among the waters, so it may keep an inner hydrogen bond that they would really open. A free ligand, or an ion with only water's ligands, usually has the mean of two or three independent searches. Any CCSD(T) value with outer waters is ωB97M-V's, plus what CCSD(T) changes in the reaction without them, in which each proton is for this counted as H₃O⁺ less H₂O. There is none if a species has another form among the waters.", "free_energies": "All methods share the terms for nuclear motion: a rigid rotor with B3LYP-D4's unscaled harmonic vibrations, from differences of its forces, with Grimme's free-rotor entropy for modes under about 100 cm⁻¹. Small imaginary wavenumbers, which waters' nearly free turns often give, count as real. The terms include the spin's multiplicity and the symmetry number, which for a complex and its clusters is that of its donors on the nearest ideal polyhedron, halved if it's chiral and its ligand isn't. A linear complex has the whole molecule's, if that is larger. Other forms, conformers and orbital degeneracy aren't counted. Solutes are at 1 mol/L, and water is the pure liquid.", "stand_ins": "So it searched again, with a closed-shell element standing in for the centre, for the outer waters of [Zr(HPO₄)(H₂PO₄)(OH)(H₂O)₄], and for the forms and outer waters of [Zr(HPO₄)₂(OH)(H₂O)₂]⁻. DFT relaxed both results with the real element, and the second was taken if it was clearly lower or a new form.", "energies": "Final energies are single points by PySCF, in the def2-TZVPD basis with density fitting, in SMD's continuum of water at 25 °C, with SMD18's radii for Br and I and at least 2 Å for each metal. Elements past Kr have def2's scalar-relativistic core potentials, and there is no other relativity, no spin–orbit coupling and no counterpoise correction. The second continuum is C-PCM, with 1.2 times the van der Waals radii (1.32 Å for H, and at least 2.4 Å for metals) and no surface tensions. The values in a vacuum are on the same structures. There most ions with two or more negative charges don't bind their last electrons, which only the basis holds in. ", "water": "With outer waters, a water molecule's chemical potential is the step from (H₂O)₁₂ to (H₂O)₁₃, by the means of about 16 searches of each. Without them, it's that of one molecule in the continuum, at 55.34 mol/L.", "protons": "With outer waters, the proton's chemical potential is calculated, as the step from (H₂O)₁₂ to H⁺(H₂O)₁₂. Without them it isn't calculated: its hydration free energy is −1112.5 kJ/mol, which Tissandier and colleagues derived from measurements (as given by Kelly, Cramer and Truhlar, J. Phys. Chem. B 111, 408).", "properties": "Charges, spins and Wiberg's bond orders are of ωB97M-V's orbitals in SMD, in intrinsic atomic orbitals that are built on the free atoms' Hartree–Fock orbitals. The frontier levels are that calculation's too, where the lowest empty one is often a diffuse state, and the dipole is about the centre of mass.", "tests": "Of 464 species that were searched again with twice the starts, 13 came out over 14 kJ/mol lower with outer waters, which is 2.5 powers of ten in a constant, and 13 as much higher. The largest fall was 25 kJ/mol. Of 925 searches of outer waters on ions that had several, 1 ended over 25 kJ/mol above their middle one, or the lower of two. Such a stray is left out, but wouldn't be noticed in a complex with a ligand, which nearly always has only one. In 189 reactions with no outer waters, ωB97M-V/def2-QZVPPD was 2.9 kJ/mol from the main method on average (4.2% of their free energies' mean size). In 189 reactions with no outer waters, ωB97M-V by Psi4 was 0.9 kJ/mol from the main method on average (1.3% of their free energies' mean size).", "runs": "The runs below include those on rival forms, whose warnings needn't apply to the forms that are used."}, "results": [{"model": "with 12 outer waters", "equation": "[Zr(HPO₄)(H₂PO₄)(OH)(H₂O)₅] ⇌ [Zr(HPO₄)₂(OH)(H₂O)₂]⁻ + 3 H₂O + H⁺", "known_error": "Against 183 pKa values of complexes and oxoacids that were measured, or follow from measured constants, ωB97M-V's values with 12 outer waters were 1.6 powers of ten off on average (26% of their mean size), with a mean error of −0.3. The other methods' average misses were: PBE0-D3(BJ) 2.2, r²SCAN-D4 2.6, CCSD(T) 2.1 (on 81). Between like-charged cases that differ only in the ion or the ligand, the 1548 changes were off by 55% of their measured mean size, and 90% of the 1221 of a power of ten or more had the right sign. Within one oxidation state, the 563 changes were off by 80% of their measured mean size, and 85% of the 362 of a power of ten or more had the right sign. The check of ωB97M-V, whose marks were 2 powers of ten, 50% and 85%, was missed. For the 50 with this case's charges, the mean error was −1.0, with a standard deviation of 2.2. For the 2 with this ion, the mean error was −2.1. For the 10 with this ligand, the mean error was −2.0, with a standard deviation of 2.0.", "scatter": "Independent searches of one solute's outer waters scatter by about 6 kJ/mol, which here is a standard deviation of about 1.4 in the value.", "pKa": {"ωB97M-V": 3.8, "PBE0-D3(BJ)": -0.2, "r²SCAN-D4": 2.2}, "agreement": "The 3 methods differ in sign, and span 4.0, or 105% of ωB97M-V's value. They share the structures and the model of the water, whose errors aren't in that spread."}, {"model": "with no outer waters", "equation": "[Zr(HPO₄)(H₂PO₄)(OH)(H₂O)₄] ⇌ [Zr(HPO₄)₂(OH)(H₂O)₂]⁻ + 2 H₂O + H⁺", "known_error": "Against 184 pKa values of complexes and oxoacids that were measured, or follow from measured constants, ωB97M-V's values with no outer waters were 3.7 powers of ten off on average (61% of their mean size), with a mean error of −1.6. The other methods' average misses were: PBE0-D3(BJ) 3.7, r²SCAN-D4 3.6, LC-ωPBE-D3(BJ) 3.8, CCSD(T) 4.3 (on 98). Between like-charged cases that differ only in the ion or the ligand, the 1583 changes were off by 91% of their measured mean size, and 87% of the 1256 of a power of ten or more had the right sign. Within one oxidation state, the 564 changes were off by 118% of their measured mean size, and 85% of the 363 of a power of ten or more had the right sign. The check of ωB97M-V, whose marks were 2 powers of ten, 50% and 85%, was missed. For the 51 with this case's charges, the mean error was −1.4, with a standard deviation of 3.9. For the 2 with this ion, the mean error was −3.8. For the 10 with this ligand, the mean error was −1.8, with a standard deviation of 1.5.", "pKa": {"ωB97M-V": -2.2, "PBE0-D3(BJ)": 1.1, "r²SCAN-D4": 0.6, "LC-ωPBE-D3(BJ)": 0.2}, "agreement": "The 4 methods differ in sign, and span 3.3, or 150% of ωB97M-V's value. They share the structures and the model of the water, whose errors aren't in that spread.", "in_another_continuum": {"ωB97M-V in C-PCM": -3.6}}], "free_energy's_parts_kJ_per_mol": {"ωB97M-V energy in a vacuum": 1359.1, "ωB97M-V SMD solvation": -137.8, "the protons' cited hydration": -1112.5, "B3LYP-D4 nuclear motion, with spin and symmetry": -121.5, "total with no outer waters": -12.7, "ωB97M-V change to the model with outer waters": 34.5, "total with 12 outer waters": 21.8}, "species": [{"species": "[Zr(HPO₄)(H₂PO₄)(OH)(H₂O)₄]", "spin": "singlet", "coordination_number": 7, "shape": "pentagonal bipyramidal", "opposite_each_other": ["OH and phosphoryl O of HPO₄"], "bonds_to_the_centre": [{"donor": "phosphoryl O of HPO₄", "B3LYP-D4_lengths_Å": [2.078], "ωB97M-V_bond_orders": [0.6]}, {"donor": "phosphoryl O of H₂PO₄", "B3LYP-D4_lengths_Å": [2.12], "ωB97M-V_bond_orders": [0.57]}, {"donor": "OH", "B3LYP-D4_lengths_Å": [1.952], "ωB97M-V_bond_orders": [1.0]}, {"donor": "H₂O", "B3LYP-D4_lengths_Å": [2.276, 2.285, 2.289, 2.334], "ωB97M-V_bond_orders": [0.37, 0.35, 0.36, 0.31]}], "ωB97M-V_charges_e": {"Zr": 1.76, "H₂PO₄": -0.63, "HPO₄": -1.43, "OH": -0.37, "H₂O, on average": 0.17}, "the_ligands'_movable_protons_are_on": {"phosphoryl O": 3}, "most_positive_proton": {"on": "O", "ωB97M-V_charge_e": 0.446, "B3LYP-D4_bond_length_Å": 0.972}, "ωB97M-V_levels_eV": {"highest filled": -10.203, "lowest empty": 0.523}, "ωB97M-V_dipole_D": 23.89, "ωB97M-V_SMD_solvation_energy_kJ_per_mol": -333.4, "B3LYP-D4_zero_point_energy_kJ_per_mol": 470.7, "symmetry_number": 1, "searched": {"relaxations by the learned potential": 308, "constitutions ranked by DFT": 32, "forms that DFT began to relax": 9}, "other_forms": [{"form": "[Zr(HPO₄)(H₂PO₄)(OH)(H₂O)₃]", "spin": "singlet", "shape": "pentagonal bipyramidal", "donors": {"phosphoryl O of H₂PO₄": 1, "phosphoryl O of HPO₄": 2, "H₂O": 3, "OH": 1}, "the_ligands'_movable_protons_are_on": {"phosphoryl O": 3}, "free_energy_above_it_with_no_outer_waters_kJ_per_mol": {"ωB97M-V": -18.5, "PBE0-D3(BJ)": -15.7, "r²SCAN-D4": -12.4, "LC-ωPBE-D3(BJ)": -18.4}}], "B3LYP-D4_harmonic_wavenumbers_cm⁻¹": "32 68 76 89 106 112 130 132 136 145 153 165 168 178 183 199 207 209 219 238 257 267 283 299 318 337 341 357 365 376 388 401 414 421 442 475 487 505 510 518 535 562 597 611 622 644 671 695 833 865 892 918 921 945 956 1000 1016 1031 1112 1148 1210 1329 1569 1572 1614 1619 2522 3086 3294 3344 3729 3732 3751 3782 3785 3805 3808 3865", "B3LYP-D4_atoms_Å": "Zr 0.000 0.000 0.000; O -0.113 1.313 -1.660; P 0.589 1.441 -3.021; O 0.278 2.869 -3.636; O -0.126 0.531 -4.075; O 2.062 1.158 -2.888; O 0.968 -1.575 -0.950; P 1.095 -2.269 -2.346; O 2.389 -1.592 -3.027; O -0.145 -1.855 -3.161; O 1.355 -3.736 -2.258; O -1.161 1.137 1.081; O -1.715 -0.832 -1.268; O 2.018 1.040 -0.162; O -1.046 -1.758 1.123; O 1.196 -0.411 1.903; H 0.721 3.612 -3.190; H -0.155 -0.460 -3.779; H 2.365 -0.601 -3.015; H -1.856 1.296 1.732; H -2.304 -0.147 -1.623; H -1.290 -1.275 -2.064; H 2.282 1.130 -1.115; H 2.777 0.662 0.312; H -0.460 -2.474 1.422; H -1.718 -2.180 0.562; H 0.692 -0.564 2.720; H 1.878 -1.104 1.870", "forms_compared_with_outer_waters": {"about": "Each is from its own search, and as DFT left it. Their free energies are by ωB97M-V and the learned potential's vibrations, and are unsure by about 10 kJ/mol. ", "forms": [{"form": "[Zr(HPO₄)(H₂PO₄)(OH)(H₂O)₅]", "spin": "singlet", "shape": "dodecahedral", "donors": {"phosphoryl O of H₂PO₄": 1, "phosphoryl O of HPO₄": 1, "OH": 1, "H₂O": 5}, "the_ligands'_movable_protons_are_on": {"phosphoryl O": 3}, "free_energy_kJ_per_mol": 0}, {"form": "[Zr(HPO₄)(H₂PO₄)(OH)(H₂O)₄]", "spin": "singlet", "shape": "capped trigonal prismatic", "donors": {"phosphoryl O of H₂PO₄": 1, "phosphoryl O of HPO₄": 1, "OH": 1, "H₂O": 4}, "the_ligands'_movable_protons_are_on": {"phosphoryl O": 3}, "free_energy_kJ_per_mol": 1}, {"form": "[Zr(HPO₄)(H₂PO₄)(OH)(H₂O)₃]", "spin": "singlet", "shape": "pentagonal bipyramidal", "donors": {"phosphoryl O of H₂PO₄": 1, "phosphoryl O of HPO₄": 2, "H₂O": 3, "OH": 1}, "the_ligands'_movable_protons_are_on": {"phosphoryl O": 3}, "free_energy_kJ_per_mol": 6}]}, "its_clusters_with_outer_waters": [{"its_form_in_this_cluster": {"form": "[Zr(HPO₄)(H₂PO₄)(OH)(H₂O)₅]", "spin": "singlet", "shape": "dodecahedral", "donors": {"phosphoryl O of H₂PO₄": 1, "phosphoryl O of HPO₄": 1, "OH": 1, "H₂O": 5}, "the_ligands'_movable_protons_are_on": {"phosphoryl O": 3}}, "hydrogen_bonds_given_to_the_outer_waters": 7, "hydrogen_bonds_taken_from_them": 7, "ωB97M-V_charge_on_them_e": 0.21, "B3LYP-D4_bonds_to_the_centre_Å": {"phosphoryl O of HPO₄": [2.097], "phosphoryl O of H₂PO₄": [2.105], "OH": [2.083], "H₂O": [2.246, 2.271, 2.332, 2.379, 2.38]}, "ωB97M-V_chemical_potential_less_that_with_no_outer_waters_kJ_per_mol": -66.7}], "the_first_cluster's_B3LYP-D4_atoms_Å": "Zr 0.000 0.000 0.000; O -0.206 1.473 -1.490; P 0.395 1.925 -2.823; O 0.164 3.467 -2.972; O -0.443 1.285 -4.001; O 1.856 1.573 -2.945; O 0.937 -1.245 -1.404; P 0.976 -1.750 -2.865; O 2.271 -1.047 -3.522; O -0.271 -1.261 -3.599; O 1.189 -3.241 -2.941; O -1.765 0.365 1.045; O -1.724 -0.792 -1.355; O 2.201 0.855 -0.294; O -0.320 -2.130 0.720; O 1.130 -0.292 1.919; H -0.528 3.867 -2.332; H -0.416 0.267 -3.942; H 2.232 -0.058 -3.395; H -2.474 -0.270 0.868; H -2.438 -0.127 -1.547; H -1.348 -1.018 -2.243; H 2.293 1.092 -1.248; H 2.886 0.153 -0.107; H -0.522 -2.855 0.066; H -0.752 -2.342 1.587; H 1.616 0.451 2.302; H 1.255 -1.086 2.524; O 0.110 2.094 1.124; H 0.982 2.542 1.262; H -0.338 2.084 1.983; O -1.564 4.491 -1.358; H -2.011 3.816 -0.786; H -1.123 5.096 -0.742; O 3.166 -4.395 -1.483; H 2.431 -4.033 -2.038; H 2.921 -4.113 -0.574; O -0.632 -4.136 -1.036; H 0.030 -3.924 -1.740; H -0.307 -4.950 -0.623; O 2.415 -3.237 0.989; H 3.000 -2.463 0.813; H 1.522 -2.904 0.771; O 4.584 -2.106 -2.173; H 3.891 -1.682 -2.720; H 4.198 -2.991 -1.961; O 1.498 -2.368 3.494; H 1.913 -2.901 2.781; H 0.563 -2.666 3.527; O -2.920 2.630 0.118; H -3.572 2.959 0.754; H -2.470 1.854 0.551; O -3.613 1.037 -1.995; H -3.509 1.689 -1.261; H -4.520 0.706 -1.916; O -1.757 0.048 3.722; H -0.946 0.422 4.101; H -1.712 0.263 2.751; O 3.985 -1.067 0.230; H 4.775 -0.803 0.725; H 4.308 -1.408 -0.651; O 2.615 3.118 1.184; H 3.124 2.953 1.992; H 2.734 2.310 0.632; O -1.256 -2.572 3.214; H -1.993 -3.159 3.437; H -1.519 -1.659 3.504"}, {"species": "[Zr(HPO₄)₂(OH)(H₂O)₂]⁻", "spin": "singlet", "coordination_number": 7, "shape": "pentagonal bipyramidal", "opposite_each_other": ["H₂O and OH"], "bonds_to_the_centre": [{"donor": "phosphoryl O of HPO₄", "B3LYP-D4_lengths_Å": [2.172, 2.185, 2.185, 2.199], "ωB97M-V_bond_orders": [0.52, 0.5, 0.5, 0.49]}, {"donor": "OH", "B3LYP-D4_lengths_Å": [1.969], "ωB97M-V_bond_orders": [0.94]}, {"donor": "H₂O", "B3LYP-D4_lengths_Å": [2.269, 2.346], "ωB97M-V_bond_orders": [0.34, 0.28]}], "ωB97M-V_charges_e": {"Zr": 1.69, "HPO₄, on average": -1.32, "H₂O, on average": 0.17, "OH": -0.41}, "the_ligands'_movable_protons_are_on": {"phosphoryl O": 2}, "most_positive_proton": {"on": "O", "ωB97M-V_charge_e": 0.442, "B3LYP-D4_bond_length_Å": 0.972}, "ωB97M-V_levels_eV": {"highest filled": -10.473, "lowest empty": 0.626}, "ωB97M-V_dipole_D": 16.81, "ωB97M-V_SMD_solvation_energy_kJ_per_mol": -409.6, "B3LYP-D4_zero_point_energy_kJ_per_mol": 305.8, "symmetry_number": 1, "searched": {"relaxations by the learned potential": 616, "constitutions ranked by DFT": 64, "forms that DFT began to relax": 18}, "other_forms": [{"form": "[Zr(HPO₄)₂(OH)(H₂O)₃]⁻", "spin": "singlet", "shape": "pentagonal bipyramidal", "donors": {"phosphoryl O of HPO₄": 3, "OH": 1, "H₂O": 3}, "the_ligands'_movable_protons_are_on": {"phosphoryl O": 2}, "free_energy_above_it_with_no_outer_waters_kJ_per_mol": {"ωB97M-V": 6.7, "PBE0-D3(BJ)": 3.7, "r²SCAN-D4": 0.8, "LC-ωPBE-D3(BJ)": 6.8}}, {"form": "[Zr(HPO₄)(H₂PO₄)(OH)₂(H₂O)]⁻", "spin": "singlet", "shape": "octahedral", "donors": {"phosphoryl O of HPO₄": 2, "phosphoryl O of H₂PO₄": 1, "OH": 2, "H₂O": 1}, "the_ligands'_movable_protons_are_on": {"phosphoryl O": 3}, "free_energy_above_it_with_no_outer_waters_kJ_per_mol": {"ωB97M-V": 5.0, "PBE0-D3(BJ)": -2.7, "r²SCAN-D4": 0.0, "LC-ωPBE-D3(BJ)": 1.6}}], "B3LYP-D4_harmonic_wavenumbers_cm⁻¹": "46 50 77 83 89 113 124 144 146 166 179 190 208 216 229 238 250 267 275 284 295 311 320 342 372 381 426 436 440 492 497 525 536 574 583 587 632 650 801 831 936 947 953 958 1020 1023 1208 1213 1541 1574 3644 3739 3748 3762 3799 3820 3840", "B3LYP-D4_atoms_Å": "Zr 0.000 0.000 0.000; O -1.338 -0.623 1.593; P -2.254 -1.559 0.748; O -1.581 -1.364 -0.644; O -1.999 -3.076 1.221; O -3.719 -1.333 0.831; O 1.407 1.564 -0.639; P 1.275 2.459 0.627; O 0.380 1.540 1.502; O 2.533 2.996 1.206; O 0.258 3.664 0.247; O -1.566 1.611 -0.675; O 0.289 -0.297 -2.231; O 1.401 -1.316 0.428; H -1.063 -3.340 1.210; H 0.684 4.426 -0.182; H -1.963 1.507 -1.555; H -1.269 2.539 -0.612; H 0.629 0.455 -2.745; H -0.448 -0.680 -2.734; H 2.317 -1.432 0.142", "forms_compared_with_outer_waters": {"about": "Each is from its own search, and as DFT left it. Their free energies are by ωB97M-V and B3LYP-D4's vibrations, since the learned potential's were in doubt here.", "forms": [{"form": "[Zr(HPO₄)₂(OH)(H₂O)₂]⁻", "spin": "singlet", "shape": "pentagonal bipyramidal", "donors": {"phosphoryl O of HPO₄": 4, "H₂O": 2, "OH": 1}, "the_ligands'_movable_protons_are_on": {"phosphoryl O": 2}, "free_energy_kJ_per_mol": 0}, {"form": "[Zr(HPO₄)₂(OH)(H₂O)₄]⁻", "spin": "singlet", "shape": "dodecahedral", "donors": {"phosphoryl O of HPO₄": 3, "OH": 1, "H₂O": 4}, "the_ligands'_movable_protons_are_on": {"phosphoryl O": 2}, "free_energy_kJ_per_mol": 7}, {"form": "[Zr(HPO₄)₂(OH)(H₂O)₃]⁻", "spin": "singlet", "shape": "pentagonal bipyramidal", "donors": {"phosphoryl O of HPO₄": 3, "OH": 1, "H₂O": 3}, "the_ligands'_movable_protons_are_on": {"phosphoryl O": 2}, "free_energy_kJ_per_mol": 14}]}, "its_clusters_with_outer_waters": [{"hydrogen_bonds_given_to_the_outer_waters": 7, "hydrogen_bonds_taken_from_them": 10, "ωB97M-V_charge_on_them_e": -0.02, "B3LYP-D4_bonds_to_the_centre_Å": {"phosphoryl O of HPO₄": [2.189, 2.195, 2.196, 2.236], "OH": [1.996], "H₂O": [2.244, 2.251]}, "ωB97M-V_chemical_potential_less_that_with_no_outer_waters_kJ_per_mol": -57.4}], "the_first_cluster's_B3LYP-D4_atoms_Å": "Zr 0.000 0.000 0.000; O -1.111 -0.832 1.692; P -1.714 -2.082 0.976; O -1.093 -1.854 -0.436; O -1.112 -3.393 1.614; O -3.207 -2.194 0.995; O 1.125 1.765 -0.663; P 1.228 2.497 0.708; O 0.306 1.582 1.551; O 2.631 2.667 1.212; O 0.508 3.909 0.593; O -1.850 1.120 -0.626; O 0.282 -0.359 -2.197; O 1.717 -0.924 0.428; H -0.094 -3.412 1.619; H 1.027 4.580 0.025; H -2.729 0.645 -0.653; H -2.024 2.053 -0.326; H 0.748 0.307 -2.755; H -0.492 -0.728 -2.695; H 2.613 -0.515 0.344; O 1.843 1.662 -3.190; H 1.600 1.955 -2.275; H 1.519 2.349 -3.792; O 4.096 0.472 0.263; H 4.268 0.777 -0.654; H 3.670 1.252 0.686; O -1.694 2.818 3.009; H -0.937 2.398 2.540; H -2.225 3.182 2.279; O -4.695 -0.859 2.967; H -3.948 -0.380 3.393; H -4.241 -1.373 2.265; O -2.327 0.277 3.927; H -1.844 -0.171 3.196; H -2.236 1.228 3.692; O 1.489 -3.320 1.588; H 1.858 -3.986 0.988; H 1.654 -2.441 1.143; O 4.168 3.987 -0.679; H 3.721 3.524 0.067; H 4.328 3.268 -1.329; O 1.922 5.505 -0.894; H 1.568 5.534 -1.796; H 2.775 4.999 -0.958; O -4.153 -0.232 -0.671; H -4.858 0.254 -0.217; H -3.918 -0.975 -0.061; O 4.442 1.678 -2.279; H 3.591 1.637 -2.776; H 5.140 1.495 -2.925; O -1.955 -1.645 -2.998; H -2.728 -1.062 -3.051; H -1.876 -1.870 -2.042; O -2.226 3.625 0.243; H -1.283 3.898 0.302; H -2.645 4.242 -0.375"}], "run_times": ["a search by a learned potential (OrbMol-v2, with a cheap continuum), with single points and forces by B3LYP-D4 in C-PCM water in PySCF, 2 runs (30 to 31 atoms): 1,014 to 1,099 s each on 16 vCPUs (AMD EPYC).", "relaxation of the likeliest forms by B3LYP-D4 in C-PCM water, in PySCF, 3 runs (27 to 28 atoms): 878 to 1,355 s each on 16 vCPUs (AMD EPYC, Intel Xeon).", "a search by a learned potential (OrbMol-v2, with a cheap continuum), with single points by B3LYP-D4 in C-PCM water in PySCF (3 atoms): 18 s on 8 vCPUs (AMD EPYC).", "relaxation of the likeliest forms by B3LYP-D4 in C-PCM water, in PySCF (3 atoms): 17 s on 4 vCPUs (AMD EPYC).", "vibrations by B3LYP-D4 in C-PCM water, in PySCF (3 atoms): 5 s on 4 vCPUs (AMD EPYC).", "def2-TZVPD single points in PySCF, in four functionals in SMD water, and in ωB97M-V also in C-PCM and a vacuum (3 atoms): 11 s on 4 vCPUs (AMD EPYC).", "def2-TZVPD single points in PySCF, in four functionals in SMD water, and in ωB97M-V also in C-PCM and a vacuum, 10 runs (21 to 28 atoms): 572 to 1,319 s each on 8 vCPUs (AMD EPYC, Intel Xeon).", "vibrations by B3LYP-D4 in C-PCM water, in PySCF, 4 runs (21 to 25 atoms): 777 to 1,615 s each on 16 vCPUs (AMD EPYC, Intel Xeon).", "vibrations by B3LYP-D4 in C-PCM water, in PySCF (28 atoms): 868 s on 32 vCPUs (AMD EPYC).", "a search for forms with more bound waters by a learned potential (OrbMol-v2, with a cheap continuum), with single points by B3LYP-D4 in C-PCM water in PySCF, 2 runs (27 to 31 atoms): 84 to 99 s each on 8 vCPUs (AMD EPYC).", "a search of outer waters by a learned potential (OrbMol-v2, with a cheap continuum), 6 runs (57 to 67 atoms): 868 to 1,950 s each on 32 vCPUs (AMD EPYC, Intel Xeon).", "relaxation with outer waters by B3LYP-D4 in C-PCM water, in PySCF, 12 runs (57 to 67 atoms): 1,112 to 3,258 s each on 32 vCPUs (AMD EPYC, Intel Xeon).", "a search of outer waters by a learned potential (OrbMol-v2, with a cheap continuum), with a closed-shell stand-in for the centre, 6 runs (57 to 67 atoms): 1,225 to 2,412 s each on 32 vCPUs (AMD EPYC, Intel Xeon).", "def2-TZVPD single points in PySCF, in three functionals in SMD water, 4 runs (57 to 63 atoms): 1,266 to 2,470 s each on 32 vCPUs (AMD EPYC, Intel Xeon).", "def2-TZVPD single points in PySCF, in three functionals in SMD water, 2 runs (64 to 67 atoms): 1,082 to 1,135 s each on 60 vCPUs (Intel Xeon).", "vibrations with outer waters by B3LYP-D4 in C-PCM water, in PySCF, 16 runs (57 to 67 atoms): 2,846 to 5,180 s each on 32 vCPUs (AMD EPYC, Intel Xeon).", "a search by a learned potential (OrbMol-v2, with a cheap continuum and a closed-shell stand-in for the centre), with single points and forces by B3LYP-D4 in C-PCM water in PySCF (30 atoms): 1,525 s on 16 vCPUs (AMD EPYC)."]}